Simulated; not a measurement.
{"reaction": "LaCp2(NHtBu) → LaCp2 + NHtBu", "what": "Loss of NHtBu from (tert-butylamido)bis(cyclopentadienyl)lanthanum as a radical, in the gas", "ligands": {"Cp": "cyclopentadienyl", "NHtBu": "tert-butylamido"}, "about": "Each species is calculated as one uncharged molecule in vacuum, in its lowest form found, whatever its form in a real solid, liquid or vapour. Molecules are chosen to fill series, and some have never been made.", "series": ["Loss of NHtBu from MCp2(NHtBu) as a radical, in the gas", "Loss of X from LaCp2X as a radical, in the gas", "Loss of NHtBu from La(NHtBu)Z2 as a radical, in the gas"], "method": {"program": "The DFT code, in Gaussian basis sets, with all electrons and scalar relativity (X2C).", "structures": "Shapes, conformers and spins were searched with the learned potential OrbMol-v2. The lowest few of each spin were then relaxed in PBE0-D3(BJ), which also gave the harmonic vibrations. That used x2c-TZVPPall on C and H, and the energies' basis on other atoms.", "energies": "Single points on those structures, each with a search for lower electronic states, in x2c-TZVPPall (quadruple zeta from K on) with added diffuse functions, and with no counterpoise correction. Open shells are unrestricted, and so is a singlet where that lowers it. Each species has the spin that is lowest in ωB97M-V, which is the main method. ωB97M(2) is a double hybrid. Its second-order term can fail badly for a partly filled d shell, above all in the first row.", "CCSD(T)": "On restricted Hartree–Fock orbitals, in x2c-TZVPPall, plus MP2's change on going to x2c-QZVPPall with added diffuse functions. Hf to Hg instead have cc-pwCVTZ-PP and cc-pwCVQZ-PP, with core potentials. The valence is correlated, with any shells just under it, and the rest is frozen. It isn't extrapolated to a complete basis.", "thermal_terms": "An ideal gas at 1 bar, of rigid rotors with PBE0-D3(BJ)'s unscaled harmonic vibrations. The entropy of modes under about 100 cm⁻¹ is damped by Grimme's formula. Only one conformer counts, so entropies and free energies of floppy molecules are rough. All the methods share these terms, and the spin–orbit shift.", "charges_and_bond_orders": "Intrinsic charges and spin populations come from the DFT code's own form of intrinsic atomic orbitals, and bond orders are Wiberg–Mayer indices in similar orbitals.", "spin_orbit_coupling": "Its shift is that of self-consistent two-component PBE0, in a triple-zeta basis with spin–orbit core potentials on heavy atoms. A light degenerate radical has its first-order lowering instead, and a free F, Cl or Br atom has its hydride's shift plus that lowering (an atom's from the DFT code's built-in PBE atom)."}, "check_against_measurements": "This reaction counts as unchecked, as the check had too few cases like it. On 30 measured transition metals' bond enthalpies (nearly all to F, Cl or methyl, and none of them to Zr or Hf), ωB97M-V is off by a mean of 18 kJ/mol (4.8%), and passes the marks that were set beforehand.", "check_of_the_search": "Of 139 random reactions that were searched again, with 2.5 times the effort and other random starts, 0 of 263 species and 2 of 32 saddles came out over 4 kJ/mol lower. The largest fall in a barrier was 41 kJ/mol (13%). The reaction enthalpies moved by a mean of 0.1 kJ/mol (0.04%). That leaves out 1 whose repeat hadn't ended.", "doubts": ["Some of these results are doubtful; see the notes after them."], "products_less_reactants": {"enthalpy_at_298_K_kJ_per_mol": {"ωB97M-V": 376.8, "PBE0-D3(BJ)": 350.9, "r²SCAN-D4": 343.5, "ωB97M(2)": 370.4, "CCSD(T)": 377.2}, "its_parts_kJ_per_mol": {"ωB97M-V electronic energy": 385.2, "spin–orbit shift": -0.1, "PBE0-D3(BJ) zero-point energy": -7.4, "heating to 298 K": -0.8}, "ωB97M-V_Gibbs_energy_at_1_bar_kJ_per_mol": {"298 K": 318, "500 K": 275, "700 K": 232}, "D3(BJ)_dispersion's_part_of_PBE0's_value_kJ_per_mol": 19.2}, "the_broken_bond_in_PBE0-D3(BJ)": {"ligand": "NHtBu", "distances_Å": {"La–N": 2.271}, "bond_order": 1.04, "relaxed_force_constant_N_per_m": 172, "ligand's_intrinsic_charge_e": -0.33, "ligand's_Bader_charge_e": -0.65, "electronic_energy_to_part_the_unrelaxed_fragments_kJ_per_mol": 366, "their_relaxation_afterwards_kJ_per_mol": {"the rest": -5, "the ligand": -2}}, "ceilings_on_the_rate": {"method": "A rough ceiling, as no path was searched: the equilibrium constant, times the rate at which the two products would rejoin if every collision of hard spheres 5 Å across did so, and at most kT/h. A barrier to rejoining, a change of spin or the need to line up makes the real rate lower, perhaps by powers of ten. It's the forward rate alone, in the high-pressure limit, so a small molecule at a reactor's pressure can be far slower, and a surface far faster. The rates aren't checked against measurements, and an error of 10 kJ/mol changes one 8-fold at 300 °C. The methods share their entropies, whose error can be tenfold too, and isn't in the spread.", "200 °C": {"log10_of_the_rate_per_s": {"ωB97M-V": -21.3, "PBE0-D3(BJ)": -18.4, "r²SCAN-D4": -17.6, "ωB97M(2)": -20.6, "CCSD(T)": -21.3}, "spread_across_methods_in_powers_of_ten": 3.7, "in_ωB97M-V": {"set_by": "the products' parting", "ΔH_kJ_per_mol": 375, "log10_of_the_prefactor_of_exp(−ΔH/RT)_per_s": 20.1}}, "300 °C": {"log10_of_the_rate_per_s": {"ωB97M-V": -14.0, "PBE0-D3(BJ)": -11.6, "r²SCAN-D4": -10.9, "ωB97M(2)": -13.4, "CCSD(T)": -14.0}, "spread_across_methods_in_powers_of_ten": 3.1, "in_ωB97M-V": {"set_by": "the products' parting", "ΔH_kJ_per_mol": 374, "log10_of_the_prefactor_of_exp(−ΔH/RT)_per_s": 20.1}}, "400 °C": {"log10_of_the_rate_per_s": {"ωB97M-V": -8.8, "PBE0-D3(BJ)": -6.8, "r²SCAN-D4": -6.2, "ωB97M(2)": -8.3, "CCSD(T)": -8.8}, "spread_across_methods_in_powers_of_ten": 2.6, "in_ωB97M-V": {"set_by": "the products' parting", "ΔH_kJ_per_mol": 372, "log10_of_the_prefactor_of_exp(−ΔH/RT)_per_s": 20.1}}}, "species": [{"species": "LaCp2(NHtBu)", "name": "(tert-butylamido)bis(cyclopentadienyl)lanthanum", "formula": "C14H20LaN", "spin": "singlet", "starts_relaxed": {"by the learned potential": 32, "by DFT, until clearly higher": 3}, "in_PBE0-D3(BJ)": {"bonds_to_the_centre": [{"ligand": "Cp", "count": 1, "binds": "by 5 of its 5 possible donor atoms", "distances_Å": {"La–C": [2.81, 2.819, 2.829, 2.831, 2.832]}, "sum_of_those_bonds'_orders": 1.01, "ligand's_intrinsic_charge_e": -0.42}, {"ligand": "Cp", "count": 1, "binds": "by 5 of its 5 possible donor atoms", "distances_Å": {"La–C": [2.798, 2.816, 2.818, 2.826, 2.832]}, "sum_of_those_bonds'_orders": 1.03, "ligand's_intrinsic_charge_e": -0.41}, {"ligand": "NHtBu", "count": 1, "distances_Å": {"La–N": 2.271}, "bond_order": 1.04, "relaxed_force_constant_N_per_m": 172, "ligand's_intrinsic_charge_e": -0.33}], "angles_degrees": {"Cp–La–Cp": [130], "Cp–La–N": [107, 118]}, "centre's_charge_e": {"intrinsic": 1.15, "Bader": 1.94}, "dipole_moment_D": 1.25, "highest_filled_level_eV": -5.98, "orbital_gap_eV": 4.75, "zero_point_energy_kJ_per_mol": 795.9, "entropy_at_298_K_J_per_mol_K": 576, "strongest_harmonic_infrared_bands_[cm⁻¹,km/mol]": [[261, 68], [782, 402], [1248, 187], [3032, 75], [3119, 98]], "atoms_Å": "La 0.000 0.000 0.000; C 2.708 -0.731 0.390; C 2.373 0.010 1.539; C 1.450 -0.746 2.288; C 1.228 -1.963 1.608; C 2.003 -1.953 0.435; H 3.416 -0.434 -0.373; H 2.760 0.983 1.804; H 1.017 -0.459 3.236; H 0.586 -2.766 1.940; H 2.063 -2.750 -0.292; C 0.051 2.750 0.612; C -0.374 2.704 -0.730; C -1.675 2.154 -0.758; C -2.046 1.851 0.563; C -0.975 2.210 1.411; H 0.997 3.135 0.967; H 0.180 3.068 -1.584; H -2.282 2.007 -1.640; H -2.989 1.428 0.878; H -0.961 2.125 2.489; C -2.667 -2.697 -2.578; C -2.065 -2.692 -1.172; C -3.110 -3.200 -0.177; C -0.857 -3.620 -1.144; N -1.635 -1.349 -0.815; H -1.932 -2.342 -3.304; H -3.535 -2.034 -2.624; H -2.992 -3.698 -2.873; H -3.447 -4.211 -0.424; H -2.694 -3.210 0.832; H -3.984 -2.544 -0.175; H -0.096 -3.278 -1.851; H -0.414 -3.645 -0.148; H -1.140 -4.638 -1.416; H -2.439 -0.732 -0.940"}}, {"species": "LaCp2", "name": "bis(cyclopentadienyl)lanthanum", "formula": "C10H10La", "spin": "doublet", "⟨S²⟩_in_ωB97M-V": 0.751, "starts_relaxed": {"by the learned potential": 32, "by DFT, until clearly higher": 2}, "in_PBE0-D3(BJ)": {"bonds_to_the_centre": [{"ligand": "Cp", "count": 1, "binds": "by 5 of its 5 possible donor atoms", "distances_Å": {"La–C": [2.745, 2.759, 2.76, 2.773, 2.783]}, "sum_of_those_bonds'_orders": 1.26, "ligand's_intrinsic_charge_e": -0.35}, {"ligand": "Cp", "count": 1, "binds": "by 5 of its 5 possible donor atoms", "distances_Å": {"La–C": [2.728, 2.752, 2.758, 2.793, 2.802]}, "sum_of_those_bonds'_orders": 1.25, "ligand's_intrinsic_charge_e": -0.35}], "angles_degrees": {"Cp–La–Cp": [129]}, "centre's_charge_e": {"intrinsic": 0.71, "Bader": 1.33}, "centre's_intrinsic_spin_population": 0.95, "dipole_moment_D": 2.79, "highest_filled_level_eV": -3.16, "orbital_gap_eV": 1.9, "zero_point_energy_kJ_per_mol": 436.6, "entropy_at_298_K_J_per_mol_K": 441, "strongest_harmonic_infrared_bands_[cm⁻¹,km/mol]": [[261, 32], [764, 126], [778, 149], [796, 33], [1033, 91]], "atoms_Å": "La 0.000 0.000 0.000; C 1.328 -2.401 0.289; C 1.629 -1.962 -1.016; C 0.455 -2.049 -1.793; C -0.576 -2.543 -0.972; C -0.040 -2.754 0.316; H 2.026 -2.481 1.109; H 2.596 -1.629 -1.365; H 0.362 -1.790 -2.837; H -1.592 -2.738 -1.283; H -0.574 -3.156 1.167; C 0.038 2.046 -1.839; C -0.129 2.722 -0.611; C 1.061 2.590 0.130; C 1.968 1.827 -0.629; C 1.338 1.495 -1.848; H -0.683 1.994 -2.641; H -1.011 3.268 -0.305; H 1.253 3.006 1.110; H 2.974 1.563 -0.339; H 1.782 0.935 -2.658"}}, {"species": "NHtBu", "name": "tert-butylaminyl radical", "formula": "C4H10N", "smiles": "CC(C)(C)[NH]", "spin": "doublet", "⟨S²⟩_in_ωB97M-V": 0.754}], "notes_on_the_results": {"doubts": ["CCSD(T) is unsure for LaCp2, whose T1 diagnostic is 0.070."]}, "run_times": ["search over shapes, conformers and spins, with the learned potential OrbMol-v2, 3 runs (15 to 36 atoms): 44 to 351 s each on 4 vCPUs (AMD EPYC).", "PBE0-D3(BJ) relaxations and vibrations, in the DFT code, 2 runs (21 to 36 atoms): 525 to 1,220 s each on 16 vCPUs (AMD EPYC).", "single points in four functionals, with PBE0's charges and bond orders, in the DFT code, 2 runs (21 to 36 atoms): 377 to 408 s each on 16 vCPUs (AMD EPYC).", "PBE0-D3(BJ) relaxations and vibrations, in the DFT code (15 atoms): 48 s on 4 vCPUs (AMD EPYC).", "single points in four functionals, with PBE0's charges and bond orders, in the DFT code (15 atoms): 65 s on 4 vCPUs (AMD EPYC).", "PBE0 single points without and with spin–orbit coupling, in the DFT code (36 atoms): 43 s on 16 vCPUs (AMD EPYC).", "CCSD(T) in a triple-zeta basis, and MP2 in a quadruple-zeta one, in the DFT code (36 atoms): 125 s on one H200.", "PBE0 single points without and with spin–orbit coupling, in the DFT code (21 atoms): 123 s on 8 vCPUs (AMD EPYC).", "CCSD(T) in a triple-zeta basis, and MP2 in a quadruple-zeta one, in the DFT code (21 atoms): 235 s on one H100.", "PBE0 single points without and with spin–orbit coupling, in the DFT code (15 atoms): 109 s on 4 vCPUs (AMD EPYC).", "CCSD(T) in a triple-zeta basis, and MP2 in a quadruple-zeta one, in the DFT code (15 atoms): 133 s on 16 vCPUs (AMD EPYC).", "PBE0-D3(BJ) single points of the two unrelaxed fragments, in the DFT code (21 atoms): 41 s on 16 vCPUs (AMD EPYC)."]}